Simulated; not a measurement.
{"formula": "Ti4Ga5Sn", "space_group": "P4/m", "property": "Mössbauer parameters", "of": {"nucleus": "119Sn"}, "method": {"name": "r²SCAN", "program": "dft", "known_error": "In our tests its isomer shifts missed 27 measured ones by 0.12 mm/s on average, and its splittings were typically a quarter off, and too large for tin(II)."}, "notes": ["The parameters are for atoms at rest. Velocities are for the γ ray of 23.87 keV. The splitting has the sign of eQVzz, for the excited level's tabulated quadrupole moment Q of −132 mb (Stone, IAEA, INDC(NDS)-0833, 2021).", "The isomer shift is against CaSnO₃ or SnO₂, from the density at the nucleus by a straight line that is fitted to the measured shifts of 27 sites. How well it ranks similar crystals hasn't been tested.", "Spin–orbit coupling is left out, which can move the gradients at and beside Sn. In our tests it moved some heavy elements' by next to nothing, and Bi's in Bi₂Se₃ by over half."], "structure": {"cell": {"a": 6.362, "c": 4.01}, "sites": [["Ti", "4j", 0.1895, 0.3661, 0], ["Ga", "1a", 0, 0, 0], ["Ga", "4k", 0.0953, 0.6863, 0.5], ["Sn", "1d", 0.5, 0.5, 0.5]], "relaxed_in": "r²SCAN", "starting_structure": "a calculated one, made by putting other elements into a structure from the Materials Project or the Crystallography Open Database and relaxing it with the learned potential PET-OMat"}, "values": {"sites": {"Sn": {"isomer_shift_mm_per_s": 1.61, "quadrupole_splitting_mm_per_s": 1.1, "Vzz_1e21_V_per_m2": -13.2, "asymmetry": 0, "Vzz_axis": "along c"}}}, "ground_state": {"method": "r²SCAN", "program": "dft", "energy_above_hull_meV_per_atom": 33, "magnetic_order": "none"}, "notes_on_the_results": {"notes": ["By Löwdin's projections, Sn's valence shell holds 1.23 s and 2.93 p electrons, of which the p orbital along the axis of Vzz holds 1.14 electrons, and the two across it 0.90 each on average. These counts move charge from anions to cations, so they compare only between sites with like neighbours, and to about 0.03 electron. In our tests such counts followed large changes of a gradient, but not always those of about 10%. In a few test crystals an s electron was worth about +3.6 mm/s of shift, and a p electron −0.4."]}, "run_times": {"this_property": ["r²SCAN single point with electric field gradients, 2 runs (10 atoms): 10 s (2,268 k-points) and 10 s (1,078 k-points) on 16 vCPUs (AMD EPYC).", "r²SCAN single point (10 atoms, 512 k-points): 29 s on 4 vCPUs (AMD EPYC).", "Together these used 7.3 vCPU-minutes."]}}